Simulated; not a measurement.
{"conductor": "Al (fcc)", "boundary": "Σ43 (335)[1-10] symmetric tilt boundary", "disorientation_deg": 60.8, "series": ["The resistance of grain boundaries in Al (fcc): symmetric tilt about [1-10]", "The resistance of the Σ43 (335)[1-10] symmetric tilt boundary in cubic conductors"], "method": "Landauer transmission at zero bias between two semi-infinite perfect crystals, from plane-wave PAW DFT in our DFT code, in r²SCAN, PBEsol and LAK (the meta-GGA of Lebeda, Aschebrock and Kümmel), all on one structure. The junction's potential comes from a slab of 82 atoms, with about 15 Å or more of each crystal, k-points that span 38 Å or more, a Gaussian smearing of 0.1 eV and no search for lower electronic states. Each crystal's potential comes from a bulk run of its own. The plane waves fade out smoothly around 300 eV in r²SCAN, 300 eV in PBEsol and 570 eV in LAK. The conductance per area, G, is averaged over the electrons' energies at 300 K, with the atoms at rest, and is summed over 936 inequivalent k-points in r²SCAN, which the program refined. With G₁ and G₂ the perfect crystals' ballistic conductances, the specific resistance is 1/G − (1/G₁ + 1/G₂)/2, a formula that takes the arriving electrons' directions to be randomised. 1 fΩ m² is 10⁻¹⁵ Ω m². In r²SCAN, PBEsol and LAK we left out the program's second self-consistent run, at 300 K and on refined k-points.", "structure_found_by": "The clean boundary is flat, ordered and at 0 K. 11,054 trials on interatomic potentials, ranked by the learned potential PET-MAD, proposed its forms. r²SCAN relaxed the best in a periodic bicrystal, whose boundaries are about 14 Å apart, and this is the lowest that ended soundly, or the simplest that ties with it. It was then set between two perfect crystals at r²SCAN's lattice, which were held at the offset of that bicrystal's grains, and r²SCAN relaxed the 20 Å between them again, in a slab with about 7 Å or more of each.", "tests": "On 15 ordered grain boundaries in 11 conductors, 25 Å of each crystal in the slab changed the resistance by at most 0.5%. Relaxing a region about 10 Å thicker around each of those boundaries changed its resistance by at most 2%. As a second code, SIESTA with TBtrans repeated 200 of our smaller ordered boundaries in PBEsol, on the same structures and by the same formula. Of those, 95 had a guest, and 183 were drawn at random. It gave no result on 2 more. Our DFT code's whole resistance differed from SIESTA's by a median 1.3%, and by at most 20%.", "lab_check": "This method missed its lab check. As a share of what measured polycrystals show for each boundary crossed, which is itself uncertain by up to twofold, the median resistance of clean coincidence boundaries was about 90% in Al, 20% in Cu and 20% in Ni. Against less certain measurements it was about 50% in Au and 80% in Mo. Aluminium's coherent twin resisted 9 times as much as in its one measurement, in each of two programs. Earlier studies by this method missed too, as real boundaries in bulk metals resisted more than the calculated ones.", "results": {"r²SCAN": {"specific_resistance_fOhm_m2": 0.345, "conductance_per_fOhm_m2": 0.946, "perfect_crystal's_ballistic_conductance_per_fOhm_m2": 1.4, "percent_of_channels_reflected": 32.7, "program's_estimate_of_the_k_sum's_error_in_the_conductance_percent": 0.5}, "PBEsol": {"specific_resistance_fOhm_m2": 0.295, "conductance_per_fOhm_m2": 1.032, "perfect_crystal's_ballistic_conductance_per_fOhm_m2": 1.48, "percent_of_channels_reflected": 30.4, "program's_estimate_of_the_k_sum's_error_in_the_conductance_percent": 0.5}, "LAK": {"specific_resistance_fOhm_m2": 0.36, "conductance_per_fOhm_m2": 0.9208, "perfect_crystal's_ballistic_conductance_per_fOhm_m2": 1.38, "percent_of_channels_reflected": 33.1, "program's_estimate_of_the_k_sum's_error_in_the_conductance_percent": 0.6}}, "range_across_methods_as_percent_of_their_mean": 19.5, "resistivity_that_one_such_boundary_across_a_line_every_10_nm_would_add_uOhm_cm": {"r²SCAN": 3.45, "PBEsol": 2.95, "LAK": 3.6}, "copper_calculated_likewise": {"boundary": "Σ43 (335)[1-10] symmetric tilt boundary", "specific_resistance_fOhm_m2": {"r²SCAN": 0.14, "PBEsol": 0.139, "LAK": 0.145}, "this_boundary's_over_that": {"r²SCAN": 2.5, "PBEsol": 2.1, "LAK": 2.5}}, "the_boundary": {"about": "In r²SCAN, for the clean boundary in the periodic bicrystal. A bond joins atoms within 3.41 Å. An atom is disturbed if its neighbours lie, as a root mean square, over a tenth of the shortest bond from their places in either grain.", "lattice_constants_A": [3.995, 3.995, 3.995], "energy_J_m2": 0.563, "excess_volume_A3_per_A2": 0.28, "repeat's_area_A2": 26.2, "the_boundary's_plane_is": "no mirror or glide plane", "disturbed_atoms_per_nm2": 38.2, "net_bonds_missing_per_nm2": 11.5, "shortest_distances_A": {"bicrystal": {"Al–Al": 2.67}, "bulk": {"Al–Al": 2.82}}}, "its_electrons": {"method": "r²SCAN", "percent_reflected_at_0.15_eV_below_the_Fermi_level_at_it_and_0.15_eV_above": [31, 33, 32]}, "structure": {"repeat_in_the_plane_A": [[2.8246, 0.0, 0.0], [-1.4123, 9.2612, 0.0]], "lower_crystal": {"fills_the_heights_below_A": 3.522, "vectors_A": [[-2.8246, 0.0, 0.0], [-1.4123, -9.2612, 0.0], [-1.4123, -2.3692, 0.6092]], "atoms_A": [["Al", 0.0, 1.717, 6.873]]}, "atoms_between_A": [["Al", 0.0, 4.308, 3.827], ["Al", 1.412, 1.942, 4.43], ["Al", 1.412, 8.834, 5.05], ["Al", 0.0, 6.467, 5.662], ["Al", 1.412, 4.105, 6.266], ["Al", 0.0, 1.731, 6.866], ["Al", 0.0, 8.618, 7.492], ["Al", 1.412, 6.251, 8.099], ["Al", 0.0, 3.883, 8.711], ["Al", 1.412, 1.513, 9.287], ["Al", 1.412, 8.405, 9.931], ["Al", 0.0, 6.036, 10.522], ["Al", 1.412, 3.68, 11.159], ["Al", 0.0, 1.36, 11.697], ["Al", 0.0, 8.155, 12.375], ["Al", 1.412, 5.787, 12.96], ["Al", 1.412, 2.825, 13.874], ["Al", 0.0, 0.415, 14.188], ["Al", 0.0, 4.865, 15.115], ["Al", 1.412, 7.209, 15.581], ["Al", 1.412, 0.257, 16.456], ["Al", 0.0, 2.618, 16.723], ["Al", 1.412, 4.984, 17.502], ["Al", 0.0, 7.334, 18.109], ["Al", 0.0, 0.464, 18.79], ["Al", 1.412, 2.825, 19.266], ["Al", 0.0, 5.18, 19.936], ["Al", 1.412, 7.553, 20.554], ["Al", 1.412, 0.671, 21.174], ["Al", 0.0, 3.03, 21.746], ["Al", 1.412, 5.392, 22.377], ["Al", 0.0, 7.762, 22.988]], "upper_crystal": {"fills_the_heights_above_A": 23.293, "vectors_A": [[2.8246, 0.0, 0.0], [1.4123, 9.2612, 0.0], [1.4123, 2.3692, 0.6092]], "atoms_A": [["Al", 1.412, 7.544, 20.551]]}}, "run_times": ["r²SCAN relaxation between two leads, in our DFT code (54 atoms): 7 s on one H100.", "r²SCAN transmission in our DFT code (82 atoms): 41 s on one H100.", "PBEsol transmission in our DFT code (82 atoms): 47 s on one H100.", "LAK transmission in our DFT code (82 atoms): 56 s on one H100."]}